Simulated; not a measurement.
{"series": "on hydroxylated monoclinic HfO₂(-111), with 2.3 terminal OH and 2.3 bridging OH per nm²: HfL₄ binds at O–H and loses L as HL", "what_changes": "the ligand L", "about": "These values are gathered from the members' own records, and the series may have further members that aren't given here. A pair of members is compared in the methods that have both. The methods disagree on it if two put it in opposite orders, each by more than any stated margin, and it's otherwise too close to tell if one is within that margin. Signs are counted likewise. A percentage is null where the mean size is within the margin. Agreement between methods doesn't show that they're right.", "quantities": [{"quantity": "the barrier from the lowest earlier minimum on the surface to the saddle, in eV", "methods_and_checks": ["Plane-wave PAW DFT on slabs in the DFT code, with no zero-point terms. A learned potential proposed the structures, r²SCAN+rVV10 converged them, and any other method is a single point on those. This sort of step missed our check against measurements. Against 4 measured apparent activation energies, of silanes with silica's OH and of water with Al–CH₃, with zero-point terms added, r²SCAN+rVV10 was off by 0.27 eV on average (31% of their mean size), and too low in 2. On the same structures the error was 0.26 eV (30%) in HSE06-D3(BJ), 0.28 eV (33%) in rev-vdW-DF2, 0.48 eV (56%) in RPBE. Of 5 differences over 0.3 eV between those cases, r²SCAN+rVV10 had the right sign in 3, and was off by 0.45 eV (55%) on average. One reference was measured in supercritical CO₂, and one is our slope through two measured rates. No barrier of a metal precursor, or on a nitride, was checked. As a rough test of energies, one molecule's ligand exchanges in r²SCAN+rVV10 released this share of a whole cycle's measured heat, which includes the film's condensation: 72% for Al₂O₃. RPBE has no dispersion term, so can put a state that dispersion binds, as it does a large adsorbed molecule, far too high. The methods' agreement is therefore also counted without it."], "members": [{"member": "Br", "note": "Its own record lists a doubt. ", "r²SCAN+rVV10": 0.79, "HSE06-D3(BJ)": 0.8, "rev-vdW-DF2": 0.71, "RPBE": 0.77, "ωB97M-V": 0.9}, {"member": "Cl", "note": "Its value was withheld."}, {"member": "I", "note": "Its value was withheld."}, {"member": "NEtMe", "note": "Its own record lists a doubt.", "r²SCAN+rVV10": 0.18, "HSE06-D3(BJ)": 0.19, "rev-vdW-DF2": 0.17, "RPBE": 0.21, "ωB97M-V": 0.28}, {"member": "NEt₂", "note": "Its own record lists a doubt.", "r²SCAN+rVV10": 0.02, "HSE06-D3(BJ)": 0.04, "rev-vdW-DF2": 0.01, "RPBE": 0.05, "ωB97M-V": 0.06}, {"member": "NMe₂", "note": "Its own record lists a doubt. DFT also found a path with no barrier, whose end or products lie higher.", "r²SCAN+rVV10": 0.04, "HSE06-D3(BJ)": 0.06, "rev-vdW-DF2": 0.03, "RPBE": 0.05, "ωB97M-V": 0.12}, {"member": "OMe (monomer)", "r²SCAN+rVV10": 0.72, "HSE06-D3(BJ)": 0.7, "rev-vdW-DF2": 0.64, "RPBE": 0.4, "ωB97M-V": 0.82}, {"member": "OiPr (monomer)", "r²SCAN+rVV10": 0.63, "HSE06-D3(BJ)": 0.64, "rev-vdW-DF2": 0.58, "RPBE": 0.62, "ωB97M-V": 0.74}, {"member": "OtBu", "note": "Its own record lists a doubt.", "r²SCAN+rVV10": 1.03, "HSE06-D3(BJ)": 0.96, "rev-vdW-DF2": 0.78, "RPBE": 0.21, "ωB97M-V": 1.17}], "agreement": {"margin": 0.03, "all methods but RPBE": {"on_each_member's_sign": {"agree": 5, "disagree": 0, "too_close_to_tell": 2}, "on_each_pair's_order": {"agree": 20, "disagree": 0, "too_close_to_tell": 1}}, "all methods": {"on_each_member's_sign": {"agree": 5, "disagree": 0, "too_close_to_tell": 2}, "on_each_pair's_order": {"agree": 15, "disagree": 4, "too_close_to_tell": 2}}, "HSE06-D3(BJ) against r²SCAN+rVV10": {"on_each_member's_sign": {"agree": 6, "disagree": 0, "too_close_to_tell": 1}, "on_each_pair's_order": {"agree": 20, "disagree": 0, "too_close_to_tell": 1}, "mean_difference": -0.00286, "mean_absolute_difference_as_percent_of_the_mean_size": 4.7, "mean_absolute_difference_in_changes_between_members_as_percent_of_their_mean_size": 6.9}, "rev-vdW-DF2 against r²SCAN+rVV10": {"on_each_member's_sign": {"agree": 5, "disagree": 0, "too_close_to_tell": 2}, "on_each_pair's_order": {"agree": 20, "disagree": 0, "too_close_to_tell": 1}, "mean_difference": -0.07, "mean_absolute_difference_as_percent_of_the_mean_size": 14.4, "mean_absolute_difference_in_changes_between_members_as_percent_of_their_mean_size": 18.3}, "ωB97M-V against r²SCAN+rVV10": {"on_each_member's_sign": {"agree": 6, "disagree": 0, "too_close_to_tell": 1}, "on_each_pair's_order": {"agree": 20, "disagree": 0, "too_close_to_tell": 1}, "mean_difference": 0.0971, "mean_absolute_difference_as_percent_of_the_mean_size": 19.9, "mean_absolute_difference_in_changes_between_members_as_percent_of_their_mean_size": 7.3}, "RPBE against r²SCAN+rVV10": {"on_each_member's_sign": {"agree": 6, "disagree": 0, "too_close_to_tell": 1}, "on_each_pair's_order": {"agree": 15, "disagree": 4, "too_close_to_tell": 2}, "mean_difference": -0.157, "mean_absolute_difference_as_percent_of_the_mean_size": 36.4, "mean_absolute_difference_in_changes_between_members_as_percent_of_their_mean_size": 64.7}}}, {"quantity": "the largest rise on the whole way from the reactants to the products, any desorption included, in eV", "methods_and_checks": ["Plane-wave PAW DFT on slabs in the DFT code, with no zero-point terms. A learned potential proposed the structures, r²SCAN+rVV10 converged them, and any other method is a single point on those. This sort of step missed our check against measurements. Against 4 measured apparent activation energies, of silanes with silica's OH and of water with Al–CH₃, with zero-point terms added, r²SCAN+rVV10 was off by 0.27 eV on average (31% of their mean size), and too low in 2. On the same structures the error was 0.26 eV (30%) in HSE06-D3(BJ), 0.28 eV (33%) in rev-vdW-DF2, 0.48 eV (56%) in RPBE. Of 5 differences over 0.3 eV between those cases, r²SCAN+rVV10 had the right sign in 3, and was off by 0.45 eV (55%) on average. One reference was measured in supercritical CO₂, and one is our slope through two measured rates. No barrier of a metal precursor, or on a nitride, was checked. As a rough test of energies, one molecule's ligand exchanges in r²SCAN+rVV10 released this share of a whole cycle's measured heat, which includes the film's condensation: 72% for Al₂O₃. RPBE has no dispersion term, so can put a state that dispersion binds, as it does a large adsorbed molecule, far too high. The methods' agreement is therefore also counted without it."], "members": [{"member": "Br", "note": "Its own record lists a doubt. ", "r²SCAN+rVV10": 1.31, "HSE06-D3(BJ)": 1.37, "rev-vdW-DF2": 1.07, "RPBE": 0.77, "ωB97M-V": 1.27}, {"member": "Cl", "note": "Its own record lists a doubt.", "r²SCAN+rVV10": 1.27, "HSE06-D3(BJ)": 1.27, "rev-vdW-DF2": 1.06, "ωB97M-V": 1.23}, {"member": "I", "note": "Its own record lists a doubt. Its largest rise ends at a product far above its lowest.", "r²SCAN+rVV10": 1.35, "HSE06-D3(BJ)": 1.63, "rev-vdW-DF2": 1.08, "ωB97M-V": 1.44}, {"member": "NEtMe", "note": "Its own record lists a doubt.", "r²SCAN+rVV10": 0.18, "HSE06-D3(BJ)": 0.19, "rev-vdW-DF2": 0.17, "RPBE": 1.73, "ωB97M-V": 0.28}, {"member": "NEt₂", "note": "Its own record lists a doubt.", "r²SCAN+rVV10": 0.02, "HSE06-D3(BJ)": 0.04, "rev-vdW-DF2": 0.01, "RPBE": 1.33, "ωB97M-V": 0.06}, {"member": "NMe₂", "note": "Its own record lists a doubt. DFT also found a path with no barrier, whose end or products lie higher.", "r²SCAN+rVV10": 0.04, "HSE06-D3(BJ)": 0.06, "rev-vdW-DF2": 0.03, "RPBE": 0.97, "ωB97M-V": 0.12}, {"member": "OMe (monomer)", "r²SCAN+rVV10": 1.16, "HSE06-D3(BJ)": 1.05, "rev-vdW-DF2": 0.97, "RPBE": 0.4, "ωB97M-V": 1.17}, {"member": "OiPr (monomer)", "r²SCAN+rVV10": 0.88, "HSE06-D3(BJ)": 0.84, "rev-vdW-DF2": 0.7, "RPBE": 0.62, "ωB97M-V": 0.99}, {"member": "OtBu", "note": "Its own record lists a doubt.", "r²SCAN+rVV10": 1.32, "HSE06-D3(BJ)": 1.21, "rev-vdW-DF2": 0.89, "RPBE": 1.99, "ωB97M-V": 1.54}], "agreement": {"margin": 0.03, "all methods but RPBE": {"on_each_member's_sign": {"agree": 7, "disagree": 0, "too_close_to_tell": 2}, "on_each_pair's_order": {"agree": 28, "disagree": 4, "too_close_to_tell": 4}}, "all methods": {"on_each_member's_sign": {"agree": 7, "disagree": 0, "too_close_to_tell": 2}, "on_each_pair's_order": {"agree": 18, "disagree": 15, "too_close_to_tell": 3}}, "HSE06-D3(BJ) against r²SCAN+rVV10": {"on_each_member's_sign": {"agree": 8, "disagree": 0, "too_close_to_tell": 1}, "on_each_pair's_order": {"agree": 32, "disagree": 1, "too_close_to_tell": 3}, "mean_difference": 0.0144, "mean_absolute_difference_as_percent_of_the_mean_size": 8.6, "mean_absolute_difference_in_changes_between_members_as_percent_of_their_mean_size": 18.7}, "rev-vdW-DF2 against r²SCAN+rVV10": {"on_each_member's_sign": {"agree": 7, "disagree": 0, "too_close_to_tell": 2}, "on_each_pair's_order": {"agree": 28, "disagree": 2, "too_close_to_tell": 6}, "mean_difference": -0.172, "mean_absolute_difference_as_percent_of_the_mean_size": 20.6, "mean_absolute_difference_in_changes_between_members_as_percent_of_their_mean_size": 25.0}, "ωB97M-V against r²SCAN+rVV10": {"on_each_member's_sign": {"agree": 8, "disagree": 0, "too_close_to_tell": 1}, "on_each_pair's_order": {"agree": 33, "disagree": 0, "too_close_to_tell": 3}, "mean_difference": 0.0633, "mean_absolute_difference_as_percent_of_the_mean_size": 9.7, "mean_absolute_difference_in_changes_between_members_as_percent_of_their_mean_size": 14.6}, "RPBE against r²SCAN+rVV10": {"on_each_member's_sign": {"agree": 6, "disagree": 0, "too_close_to_tell": 1}, "on_each_pair's_order": {"agree": 9, "disagree": 10, "too_close_to_tell": 2}, "mean_difference": 0.414, "mean_absolute_difference_as_percent_of_the_mean_size": 122.6, "mean_absolute_difference_in_changes_between_members_as_percent_of_their_mean_size": 159.3}}}, {"quantity": "the saddle's energy from the gas, in eV"}, {"quantity": "the adsorption energy, in eV", "methods_and_checks": ["Plane-wave PAW DFT on slabs in the DFT code, with no zero-point terms. A learned potential proposed the structures, r²SCAN+rVV10 converged them, and any other method is a single point on those. This sort of step missed our check against measurements. Against 4 measured apparent activation energies, of silanes with silica's OH and of water with Al–CH₃, with zero-point terms added, r²SCAN+rVV10 was off by 0.27 eV on average (31% of their mean size), and too low in 2. On the same structures the error was 0.26 eV (30%) in HSE06-D3(BJ), 0.28 eV (33%) in rev-vdW-DF2, 0.48 eV (56%) in RPBE. Of 5 differences over 0.3 eV between those cases, r²SCAN+rVV10 had the right sign in 3, and was off by 0.45 eV (55%) on average. One reference was measured in supercritical CO₂, and one is our slope through two measured rates. No barrier of a metal precursor, or on a nitride, was checked. As a rough test of energies, one molecule's ligand exchanges in r²SCAN+rVV10 released this share of a whole cycle's measured heat, which includes the film's condensation: 72% for Al₂O₃. RPBE has no dispersion term, so can put a state that dispersion binds, as it does a large adsorbed molecule, far too high. The methods' agreement is therefore also counted without it."], "members": [{"member": "Br", "note": "Its own record lists a doubt. ", "r²SCAN+rVV10": -2.83, "HSE06-D3(BJ)": -3.19, "rev-vdW-DF2": -2.22, "RPBE": -0.17, "ωB97M-V": -3.07}, {"member": "Cl", "note": "Its own record lists a doubt. In its adsorbed state a bond of the surface's own has already changed.", "r²SCAN+rVV10": -3.01, "HSE06-D3(BJ)": -3.21, "rev-vdW-DF2": -2.45, "RPBE": -0.46, "ωB97M-V": -3.18}, {"member": "I", "note": "Its own record lists a doubt. In its adsorbed state a bond of the surface's own has already changed. Its largest rise ends at a product far above its lowest.", "r²SCAN+rVV10": -2.92, "HSE06-D3(BJ)": -3.57, "rev-vdW-DF2": -2.35, "RPBE": -0.14, "ωB97M-V": -3.28}, {"member": "NEtMe", "note": "Its own record lists a doubt.", "r²SCAN+rVV10": -2.64, "HSE06-D3(BJ)": -2.75, "rev-vdW-DF2": -1.92, "RPBE": 1.52, "ωB97M-V": -2.91}, {"member": "NEt₂", "note": "Its own record lists a doubt.", "r²SCAN+rVV10": -2.07, "HSE06-D3(BJ)": -2.31, "rev-vdW-DF2": -1.61, "RPBE": 1.28, "ωB97M-V": -2.15}, {"member": "NMe₂", "note": "Its own record lists a doubt.", "r²SCAN+rVV10": -3.12, "HSE06-D3(BJ)": -3.15, "rev-vdW-DF2": -2.4, "RPBE": 0.91, "ωB97M-V": -3.34}, {"member": "OMe (monomer)", "note": "In its adsorbed state a bond of the surface's own has already changed.", "r²SCAN+rVV10": -4.21, "HSE06-D3(BJ)": -4.15, "rev-vdW-DF2": -3.52, "RPBE": -1.13, "ωB97M-V": -4.28}, {"member": "OiPr (monomer)", "r²SCAN+rVV10": -4.14, "HSE06-D3(BJ)": -4.19, "rev-vdW-DF2": -3.37, "RPBE": -0.19, "ωB97M-V": -4.38}, {"member": "OtBu", "note": "Its own record lists a doubt.", "r²SCAN+rVV10": -3.45, "HSE06-D3(BJ)": -3.44, "rev-vdW-DF2": -2.52, "RPBE": 1.78, "ωB97M-V": -3.76}], "agreement": {"margin": 0.03, "all methods but RPBE": {"on_each_member's_sign": {"agree": 9, "disagree": 0}, "on_each_pair's_order": {"agree": 29, "disagree": 6, "too_close_to_tell": 1}}, "all methods": {"on_each_member's_sign": {"agree": 5, "disagree": 4}, "on_each_pair's_order": {"agree": 20, "disagree": 13, "too_close_to_tell": 3}}, "HSE06-D3(BJ) against r²SCAN+rVV10": {"on_each_member's_sign": {"agree": 9, "disagree": 0}, "on_each_pair's_order": {"agree": 29, "disagree": 6, "too_close_to_tell": 1}, "mean_difference": -0.174, "mean_absolute_difference_as_percent_of_the_mean_size": 6.0, "mean_absolute_difference_in_changes_between_members_as_percent_of_their_mean_size": 31.2}, "rev-vdW-DF2 against r²SCAN+rVV10": {"on_each_member's_sign": {"agree": 9, "disagree": 0}, "on_each_pair's_order": {"agree": 35, "disagree": 1}, "mean_difference": 0.67, "mean_absolute_difference_as_percent_of_the_mean_size": 21.2, "mean_absolute_difference_in_changes_between_members_as_percent_of_their_mean_size": 20.1}, "ωB97M-V against r²SCAN+rVV10": {"on_each_member's_sign": {"agree": 9, "disagree": 0}, "on_each_pair's_order": {"agree": 34, "disagree": 2}, "mean_difference": -0.218, "mean_absolute_difference_as_percent_of_the_mean_size": 6.9, "mean_absolute_difference_in_changes_between_members_as_percent_of_their_mean_size": 14.3}, "RPBE against r²SCAN+rVV10": {"on_each_member's_sign": {"agree": 5, "disagree": 4}, "on_each_pair's_order": {"agree": 23, "disagree": 11, "too_close_to_tell": 2}, "mean_difference": 3.53, "mean_absolute_difference_as_percent_of_the_mean_size": 112.0, "mean_absolute_difference_in_changes_between_members_as_percent_of_their_mean_size": 128.2}}}, {"quantity": "the reaction energy, in eV", "methods_and_checks": ["Plane-wave PAW DFT on slabs in the DFT code, with no zero-point terms. A learned potential proposed the structures, r²SCAN+rVV10 converged them, and any other method is a single point on those. This sort of step missed our check against measurements. Against 4 measured apparent activation energies, of silanes with silica's OH and of water with Al–CH₃, with zero-point terms added, r²SCAN+rVV10 was off by 0.27 eV on average (31% of their mean size), and too low in 2. On the same structures the error was 0.26 eV (30%) in HSE06-D3(BJ), 0.28 eV (33%) in rev-vdW-DF2, 0.48 eV (56%) in RPBE. Of 5 differences over 0.3 eV between those cases, r²SCAN+rVV10 had the right sign in 3, and was off by 0.45 eV (55%) on average. One reference was measured in supercritical CO₂, and one is our slope through two measured rates. No barrier of a metal precursor, or on a nitride, was checked. As a rough test of energies, one molecule's ligand exchanges in r²SCAN+rVV10 released this share of a whole cycle's measured heat, which includes the film's condensation: 72% for Al₂O₃. RPBE has no dispersion term, so can put a state that dispersion binds, as it does a large adsorbed molecule, far too high. The methods' agreement is therefore also counted without it."], "members": [{"member": "Br", "note": "Its own record lists a doubt. ", "r²SCAN+rVV10": -1.89, "HSE06-D3(BJ)": -2.18, "rev-vdW-DF2": -1.49, "RPBE": -0.11, "ωB97M-V": -2.09}, {"member": "Cl", "note": "Its own record lists a doubt.", "r²SCAN+rVV10": -1.85, "HSE06-D3(BJ)": -2.05, "rev-vdW-DF2": -1.46, "RPBE": -0.15, "ωB97M-V": -2.02}, {"member": "I", "note": "Its own record lists a doubt. Its largest rise ends at a product far above its lowest.", "r²SCAN+rVV10": -2.18, "HSE06-D3(BJ)": -2.58, "rev-vdW-DF2": -1.75, "RPBE": -0.34, "ωB97M-V": -2.54}, {"member": "NEtMe", "note": "Its own record lists a doubt.", "r²SCAN+rVV10": -3.36, "HSE06-D3(BJ)": -3.53, "rev-vdW-DF2": -2.78, "RPBE": -0.6, "ωB97M-V": -3.53}, {"member": "NEt₂", "note": "Its own record lists a doubt. In RPBE another of its products lies lower.", "r²SCAN+rVV10": -3.01, "HSE06-D3(BJ)": -3.21, "rev-vdW-DF2": -2.39, "RPBE": 0.1, "ωB97M-V": -3.21}, {"member": "NMe₂", "note": "Its own record lists a doubt.", "r²SCAN+rVV10": -3.52, "HSE06-D3(BJ)": -3.66, "rev-vdW-DF2": -2.95, "RPBE": -0.87, "ωB97M-V": -3.7}, {"member": "OMe (monomer)", "r²SCAN+rVV10": -3.05, "HSE06-D3(BJ)": -3.1, "rev-vdW-DF2": -2.55, "RPBE": -1.06, "ωB97M-V": -3.11}, {"member": "OiPr (monomer)", "r²SCAN+rVV10": -3.26, "HSE06-D3(BJ)": -3.35, "rev-vdW-DF2": -2.68, "RPBE": -0.63, "ωB97M-V": -3.39}, {"member": "OtBu", "note": "Its own record lists a doubt.", "r²SCAN+rVV10": -2.49, "HSE06-D3(BJ)": -2.56, "rev-vdW-DF2": -1.85, "RPBE": 0.71, "ωB97M-V": -2.67}], "agreement": {"margin": 0.03, "all methods but RPBE": {"on_each_member's_sign": {"agree": 9, "disagree": 0}, "on_each_pair's_order": {"agree": 33, "disagree": 1, "too_close_to_tell": 2}}, "all methods": {"on_each_member's_sign": {"agree": 7, "disagree": 2}, "on_each_pair's_order": {"agree": 24, "disagree": 11, "too_close_to_tell": 1}}, "HSE06-D3(BJ) against r²SCAN+rVV10": {"on_each_member's_sign": {"agree": 9, "disagree": 0}, "on_each_pair's_order": {"agree": 34, "disagree": 1, "too_close_to_tell": 1}, "mean_difference": -0.179, "mean_absolute_difference_as_percent_of_the_mean_size": 6.5, "mean_absolute_difference_in_changes_between_members_as_percent_of_their_mean_size": 16.9}, "rev-vdW-DF2 against r²SCAN+rVV10": {"on_each_member's_sign": {"agree": 9, "disagree": 0}, "on_each_pair's_order": {"agree": 35, "disagree": 0, "too_close_to_tell": 1}, "mean_difference": 0.523, "mean_absolute_difference_as_percent_of_the_mean_size": 19.1, "mean_absolute_difference_in_changes_between_members_as_percent_of_their_mean_size": 14.8}, "ωB97M-V against r²SCAN+rVV10": {"on_each_member's_sign": {"agree": 9, "disagree": 0}, "on_each_pair's_order": {"agree": 35, "disagree": 1}, "mean_difference": -0.183, "mean_absolute_difference_as_percent_of_the_mean_size": 6.7, "mean_absolute_difference_in_changes_between_members_as_percent_of_their_mean_size": 10.7}, "RPBE against r²SCAN+rVV10": {"on_each_member's_sign": {"agree": 7, "disagree": 2}, "on_each_pair's_order": {"agree": 25, "disagree": 10, "too_close_to_tell": 1}, "mean_difference": 2.41, "mean_absolute_difference_as_percent_of_the_mean_size": 88.0, "mean_absolute_difference_in_changes_between_members_as_percent_of_their_mean_size": 90.4}}}]}